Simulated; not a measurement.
{"material": "amorphous Dy₀.₇Ge₀.₃O₁.₆₅ on 4H-SiC", "family": "amorphous insulators on GaN and silicon carbide", "design": {"channel": "4H-SiC", "host": "Dy", "guest": "Ge", "share": 0.3, "nitrogen": 0}, "what": "band alignment of amorphous Dy₀.₇Ge₀.₃O₁.₆₅ on 4H-SiC(0001)", "method": "The line-up is the mean of 10 stacks in r²SCAN, and the insulator's edges are the median of 6 vibrating cells in dielectric-dependent PBE0. All were quenched with the learned potential PET-MAD. The channel's edges are HSE06's, with spin–orbit coupling. The code is our DFT code, but for the channel's lattice and spin–orbit shift and the permittivity, which are VASP's. The interfaces are abrupt, with no interlayer. A stack has a gap if r²SCAN gives it over 0.3 eV at its one k-point. The others are averaged in, and the barriers are unsound if they are the majority. The optical permittivity is from r²SCAN in VASP.", "check_against_measurements": {"summary": "Barriers for holes were compared with 18 photoemission values from three groups, mostly of simple oxides on GaN. A change of insulator within one group's values was 0.63 eV off, against 1.03 eV for predicting no change, but among the metal oxides alone it was hardly better than predicting no change. Barriers for electrons failed the same check (1.6 eV off, no better than no change), and oxynitrides, the interface's own dipole and the other properties are unchecked.", "properties": {"barrier for holes": {"bar": "missed, with an error in a change of 0.63 eV, where 0.5 was allowed and predicting no change gives 1.03", "least_change_taken_as_resolved": "0.65 eV"}}, "failed": {"barrier for electrons": "an error in a change of 1.63 eV, against a bar of 0.50 and 1.60 for predicting no change"}}, "known_limit": "Against 12 measured cases on GaN and SiC, ten of this method's conduction edges were within about 0.8 eV, as often high as low. MgO's was about 3 eV too low, and that of an oxide of Al and Ti 1.5 eV too high. So a change in the barrier for electrons between insulators was no better than predicting none. Where our DFT code holds a lanthanide's 4f shell in the core, it uses pslibrary's PAW files with an added f projector. That projector was set by agreement with VASP, so a repeat in VASP isn't wholly independent.", "caveats": ["The learned potential treated Dy as Y. DFT has Dy with its 4f shell in the core, so the edges leave out any 4f levels.", "By our own rule, a cell is partly crystallised if its cations' strongest Bragg peak is over half a perfect crystal's. Glassy ones have 0.15 to 0.4 of it, and some lie between.", "The hybrid's gaps of these glasses can miss those of real films by about 2 eV either way. Silica's is 9.9 eV against a measured 8.9 (Afanas'ev and Stesmans, 2000), and MgO's barriers on GaN are 2.3 eV for holes and 0.1 for electrons, against a measured 1.2 and 2.8 (Supardan and colleagues, 2019)."], "percent_of_stacks_with_a_gap": 70.0, "channel_gap_ev": 3.137, "values": {"electron_barrier_ev": 0.245, "hole_barrier_ev": 2.338, "insulator_gap_ev": 5.719, "density_g_cm3": 6.979, "optical_permittivity": 3.484}, "standard_errors_of_sampling": {"electron_barrier_ev": 0.134, "hole_barrier_ev": 0.113, "insulator_gap_ev": 0.101, "density_g_cm3": 0.104, "optical_permittivity": 0.038}, "partly_crystallised_but_counted_with_the_rest": {"stacks": "0 of 10", "cells_of_the_glass": "0 of 6"}, "definitions": "The barrier for holes is the channel's valence edge less the insulator's, and that for electrons is the insulator's conduction edge less the channel's. By our own rule, the glass's valence edge passes over one filled level for every 20 anions, which in oxides usually puts it 0.2 to 0.7 eV under the highest, and with nitrogen can put it further. Its conduction edge passes over up to as many empty levels that are spread over fewer than ten atoms.", "run_times": ["r²SCAN and HSE06 on the channel's crystal in our DFT code (8 atoms): 8 s on 16 vCPUs (Intel Xeon).", "melt, quench and vibrations of the glass with PET-MAD, 6 runs (106 atoms): 1,355 to 1,672 s each on 4 vCPUs (Intel Xeon).", "r²SCAN relaxation of the glass in our DFT code, 6 runs (106 atoms): 428 to 1,085 s each on 16 vCPUs (Intel Xeon).", "levels of the glass in our DFT code, once with HSE06 and twice with dielectric-dependent PBE0, 6 runs (106 atoms): 385 to 547 s each on 16 vCPUs (Intel Xeon).", "melt and quench of the insulator on the channel with PET-MAD, 10 runs (278 atoms): 793 to 1,710 s each on 16 vCPUs (AMD EPYC, Intel Xeon).", "r²SCAN relaxation of the stack in our DFT code, 10 runs (374 atoms): 296 to 803 s each on 16 vCPUs (Intel Xeon)."]}